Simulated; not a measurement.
{"formula": "RbCrSnO4", "space_group": "Pm", "property": "altermagnetism and spin splitting", "method": {"name": "r²SCAN+U (U = 1 eV on Cr)", "program": "dft", "known_error": "Its classing of a given order agreed with a second analysis for all 137 antiferromagnets in our tests, so it is as sure as the calculated order and structure."}, "notes": ["The values leave out spin–orbit coupling.", "The remaining notes are on the crystal's structure and ground state.", "In our tests on oxides, the gap in r²SCAN with a U missed measured ones by 0.5 eV on average, and was about as often too wide as too narrow.", "r²SCAN+U can choose the wrong magnetic order, or give one to a crystal that really has none."], "structure": {"cell": {"a": 5.263, "b": 3.136, "c": 6.828, "beta": 104.09}, "sites": [["Rb", "1a", 0, 0, 0], ["Cr", "1a", 0.1417, 0, 0.507], ["Sn", "1b", 0.6367, 0.5, 0.4932], ["O", "1a", 0.5216, 0, 0.6562], ["O", "1a", 0.7659, 0, 0.3404], ["O", "1b", 0.0254, 0.5, 0.6542], ["O", "1b", 0.2458, 0.5, 0.3501]], "relaxed_in": "r²SCAN+U (U = 1 eV on Cr)", "starting_structure": "a calculated one, made by putting other elements into a structure from the Materials Project or the Crystallography Open Database and relaxing it with the learned potential PET-OMat"}, "values": {"is_altermagnet": false, "largest_spin_moment_within_a_sphere_μB": 2.49}, "ground_state": {"method": "r²SCAN+U", "program": "dft", "energy_above_hull_meV_per_atom": 4, "magnetic_order": "antiferromagnetic"}, "notes_on_the_results": {"notes": ["In the calculated order, spins are parallel out to 3.14 Å, and opposed in all of the Cr–Cr pairs at 5.26 Å and in all at 6.13 Å. The real crystal's pattern can be another.", "It isn't an altermagnet, since a translation takes one spin's atoms to the other's, which makes the two spins' bands the same at every k-point. None of the orders that were searched is one."]}}